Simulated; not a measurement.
{"formula": "Pd2HfIn", "space_group": "Fm-3m", "property": "relaxed structure and ground state", "method": {"name": "r²SCAN", "program": "dft", "spin_orbit_shift_from": {"band gap": "r²SCAN+SOC", "formation energy": "r²SCAN+SOC"}, "in_general": "The crystal is relaxed with density functional theory in a plane-wave PAW code, using r²SCAN, a meta-GGA functional, with spin. DFT starts from a learned potential's guess (PET-MAD or PET-OMat) where that lies near the starting structure, and from the starting structure too where the guess goes far. A few collinear magnetic orders are tried wherever a moment survives, and the relaxation keeps the starting symmetry unless such an order lowers it. All this is at 0 K, for perfectly ordered crystals, without zero-point energy, spin–orbit coupling, a Hubbard U or long-range dispersion forces.", "caveats": ["In tests, the formation energies of hafnium's oxides and nitrides differed by up to 0.07 eV per atom between programs that used the same functional."]}, "structure": {"cell": {"a": 6.546}, "sites": [["Pd", "8c", 0.25, 0.25, 0.25], ["Hf", "4a", 0, 0, 0], ["In", "4b", 0.5, 0.5, 0.5]], "relaxed_in": "r²SCAN", "starting_structure": "a calculated one from the Materials Cloud three-dimensional crystals database, as copied in the data set Massive Atomic Diversity", "before_relaxation": {"space_group": "Fm-3m", "cell": {"a": 6.502}, "sites": [["Pd", "8c", 0.25, 0.25, 0.25], ["Hf", "4a", 0, 0, 0], ["In", "4b", 0.5, 0.5, 0.5]]}}, "values": {"volume_Å3_per_atom": 17.53, "density_g_per_cm3": 11.99, "formation_energy_eV_per_atom": -0.732, "cohesive_energy_eV_per_atom": 4.97, "band_gap_eV": 0.0, "formation_energy_with_spin_orbit_eV_per_atom": -0.731, "band_gap_with_spin_orbit_eV": 0.0, "magnetic_order": "none"}, "notes_on_the_results": {"notes": ["Relaxed Pd₂HfIn: space group Fm-3m, 4 atoms in the primitive cell, 17.53 Å³ per atom, 11.99 g/cm³", "Neighbours: Pd has 4 Hf at 2.83 Å, 4 In at 2.83 Å and 6 Pd at 3.27 Å. Hf has 8 Pd at 2.83 Å and 6 In at 3.27 Å. In has 8 Pd at 2.83 Å and 6 Hf at 3.27 Å.", "Formation energy: −0.732 eV per atom, from fcc Pd (space group Fm-3m, ferromagnetic in r²SCAN, unlike the real metal; the moments lower it by about 10 meV per atom), hcp Hf (space group P6_3/mmc) and tetragonal In (space group I4/mmm).", "Magnetism: no moments. No lower state came from starting with parallel or opposed spins.", "Band gap (r²SCAN): none, so it is a metal. The density of states at the Fermi level, averaged over about 0.1 eV, is 0.55 per eV per atom.", "In r²SCAN it is a metal with spin–orbit coupling and without it. The coupling lowers the density of states at the Fermi level by 0.02 per eV per atom, to 0.53.", "In r²SCAN the coupling raises the formation energy by 0.001 eV per atom, to −0.731."]}, "run_times": {"this_calculation": ["r²SCAN single point, 8 runs: from 6 s (4 atoms, 8×8×8 k-mesh, light settings) to 13 s (8 atoms, 256 k-points, spin-polarised, light settings) on 4 vCPUs (AMD EPYC), summing to 70 s.", "r²SCAN relaxation, 2 runs (4 atoms): 9 s (8×8×8 k-mesh, 4 steps) and 17 s (15×15×15 k-mesh, 2 steps) on 4 vCPUs (AMD EPYC).", "r²SCAN single point with band energies (4 atoms, 9×9×9 k-mesh, bands at 108 k-points): 10 s on 4 vCPUs (AMD EPYC).", "r²SCAN single point with density of states (4 atoms, 2,000 k-points): 10 s on 4 vCPUs (AMD EPYC).", "r²SCAN+SOC single point with density of states (4 atoms, 2,000 k-points): 8 s on 16 vCPUs (AMD EPYC).", "Together these used 9.9 vCPU-minutes."]}}